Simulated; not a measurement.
{"formula": "Sr4Al6O12(SO4)", "space_group": "I-43m", "property": "band gap under pressure", "method": {"name": "r²SCAN, from cells of slightly less and more volume with the shape and atoms relaxed, at 0 K", "program": "dft", "known_error": "In our tests of r²SCAN on nine mostly stiff crystals without moments, the gap's dE/d ln V was on average 1.0 eV from the measured one and its dE/dP 7 meV per GPa, though a soft crystal's error per GPa can be many times that."}, "notes": ["The remaining notes are on the crystal's structure and ground state.", "The gap in r²SCAN is typically 20 to 30% too narrow, by our tests."], "caution": "The crystal's structure or ground state is in some doubt; see the notes after the results.", "structure": {"cell": {"a": 9.494}, "sites": [["Sr", "8c", 0.2374, 0.2374, 0.2374], ["Al", "12d", 0.25, 0.5, 0], ["S", "2a", 0, 0, 0], ["O", "8c", 0.0899, 0.0899, 0.0899], ["O", "24g", 0.1588, 0.1588, 0.4902]], "relaxed_in": "r²SCAN", "starting_structure": "a calculated one from the Open Quantum Materials Database"}, "values": {"gap_slope_with_pressure_meV_per_GPa": 26.3, "gap_slope_with_log_volume_eV": -2.4, "least_direct_gap_slope_with_log_volume_eV": -2.4, "hydrostatic_bulk_modulus_GPa": 91.2}, "ground_state": {"method": "r²SCAN", "program": "dft", "energy_above_hull_meV_per_atom": 9, "band_gap_eV": 4.62, "magnetic_order": "none"}, "notes_on_the_results": {"notes": ["With 2% less and more volume (steps of 0.02 in ln V), and the shape and atoms relaxed, the pressure changes by +1.88 and −1.77 GPa, which is a bulk modulus of 91.2 GPa.", "The r²SCAN gap changes by +46 meV when squeezed and by −50 meV when stretched, so dE/d ln V is −2.40 eV and dE/dP is 26.3 meV per GPa.", "The gap stays direct, so the least direct gap has nearly the same slope.", "The remaining notes are on the crystal's structure and ground state.", "The crystal lies 9 meV per atom above another structure of this formula, in space group Aem2."]}, "run_times": {"this_property": ["r²SCAN relaxation in a fixed cell, 3 runs (27 atoms, 5×5×5 k-mesh, 4 steps): 15 to 22 s each on 16 vCPUs (AMD EPYC), summing to 55 s.", "r²SCAN single point with band energies, 3 runs (27 atoms, 3×3×3 k-mesh, bands at 8 k-points): 12 to 14 s each on 4 vCPUs (AMD EPYC), summing to 39 s.", "Together these used 17 vCPU-minutes."]}}